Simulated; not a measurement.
{"step": "CH2NH2* → CH2NH* + H*", "face": "θ-CuAl₂(001)", "about": "Part of a network of reactions for the thermal atomic layer deposition of CuAl2 on itself. The slab was cut from the crystal at rev-vdW-DF2's lattice (a = 6.044, c = 4.870 Å), and is 7.1 Å thick, with its lowest 55% of atoms held and Al outermost. In rev-vdW-DF2 it had the lowest surface energy of 29 endings of 9 low-index faces that aren't polar, each in its smallest cell, at chemical potentials midway between those of the film's equilibria with its two neighbouring solids. In rev-vdW-DF2's tests of this slab with Cl, CO and an adatom, a finer k-mesh than the energies' moved an energy of adsorption by up to 0.07 eV (5.8%), a wider cell (where the site was the same) by 0.02 eV (1.8%), and more held layers by 0.10 eV (8.0%), where the percentages are of those energies' mean size. The film is taken to be this form of the crystal, though it may grow in another, or be amorphous.", "method": "Plane-wave PAW DFT in our DFT code. rev-vdW-DF2 made the structures and vibrations, from starts that learned potentials proposed, and r²SCAN+rVV10, optB88-vdW and RPBE are single points on those structures. optB88-vdW is close kin to rev-vdW-DF2, so their agreement shows little, and RPBE has no dispersion, so it binds large fragments too weakly. A star marks what is adsorbed. Each fragment is alone in its cell on a clean face, where a film that grows is crowded and rough. Energies are electronic, with no zero-point energy unless they say so. The slab is Al64Cu24, with its lowest 48 atoms held, in a cell of 1.46 nm² by 22.5 Å, with a dipole correction. Its k-mesh is 3×3 for structures and 3×3 for energies, which are extrapolated from a Gaussian smearing of 0.2 eV. Each energy had a search for lower electronic states. rev-vdW-DF2's also tested for a magnet, and the other methods have spin only where it found one. Wavenumbers are with the slab held still, so by the reduced mass the stretch of a bond to one of its atoms is too low, by up to about half where that atom is much the lighter. Reactants and products are each at their lowest found, and apart, from runs that aren't among those timed here. Atoms count as bonded within 1.22 times the sum of their covalent radii plus 0.1 Å, and hollows of different stacking aren't told apart.", "search": "The learned potential PET-MAD began 18 scans and 40 guesses with the bonds half made, and refined the lowest, which it also tried at 24 other places. Another learned potential climbed from 32 copies of the lowest tops. DFT tried 2 of the lowest paths, and a lower one may exist. Moves between sites and conformers are taken to be faster than the step. One calculator jumped between all these structures, which is the likely cause of any warning on its trajectory's energy.", "known_errors": ["Against 15 barriers of small molecules on Ru, Rh, Ir and NiAl, derived from measurements (three are those of functionals that match molecular beams, one of them RPBE), the mean absolute error was 0.41 eV (46% of the mean size) in rev-vdW-DF2, 0.50 (55%) in r²SCAN+rVV10, 0.35 (39%) in optB88-vdW and 0.16 (18%) in RPBE. On average rev-vdW-DF2 put the 7 from the gas 0.56 eV (77%) too low, the 5 splittings on the surface 0.29 eV (31%) too low and the 3 recombinations 0.28 eV (22%) too high. In rev-vdW-DF2, 29 differences between them of over 0.2 eV (0.87 on average) were 58% off, and 86% had the right sign. So rev-vdW-DF2 missed our pass mark (0.2 eV and 25%, with differences under 50% off and 85% right in sign). RPBE met it. Trends between faces are barely tested. No measured case had a halogen, a precursor or a large ligand, or was on Mo or a silicide.", "A random 162 steps were searched again on PET-MAD alone, about three times as hard and from another seed. In rev-vdW-DF2 its top was over 0.1 eV lower (about 14% of a typical barrier) in 24, and that much higher in 11. Only 10 of the lower ones were converged saddles that lead to the products, and those were at most 0.5 eV lower.", "As a test of the program alone, VASP made r²SCAN+rVV10 single points on the same structures for 1099 steps of smaller fragments without spin. Its barriers differed from our DFT code's by a mean 0.004 eV (0.6% of their mean size), and by at most 0.03."], "outcome": "The top is a saddle that was converged on DFT's forces, with a negative curvature along its mode. DFT relaxations from its two sides gave the structures before and after it. Those could stop at 0.05 eV/Å, so either may be a shelf and no true minimum.", "top_above_the_reactants_eV": {"rev-vdW-DF2": 0.94, "r²SCAN+rVV10": 0.95, "optB88-vdW": 0.88, "RPBE": 1.05, "range": "0.17 eV, 18% of their mean size (0.07 eV without RPBE)"}, "reaction_energy_eV": {"rev-vdW-DF2": -0.52, "r²SCAN+rVV10": -0.62, "optB88-vdW": -0.61, "RPBE": -0.39, "range": "0.23 eV, 43% of their mean size (0.10 eV without RPBE)", "signs": "agree"}, "rates": {"about": "By transition-state theory, at kT/h over the highest in free energy of the top and the two sides, with no tunnelling, diffusion or count of equivalent paths. Where two fragments meet, a constant is per site, and is to be multiplied by both coverages. The adsorbate's atoms vibrate harmonically on a rigid slab, with imaginary modes and those under 50 cm⁻¹ raised to that, which understates the entropy of what is loosely bound.", "°C": [200, 300, 400], "forward": {"rev-vdW-DF2_zero_point_change_to_the_top_eV": -0.22, "rev-vdW-DF2_prefactor_over_the_top_at_300_°C_per_s": "4.8e+12", "log10_rate_constant_per_s": {"rev-vdW-DF2": [5.0, 6.4, 7.4], "r²SCAN+rVV10": [4.9, 6.3, 7.3], "optB88-vdW": [5.6, 6.9, 7.8], "RPBE": [3.8, 5.4, 6.5], "range": [1.8, 1.5, 1.3], "range_without_RPBE": [0.7, 0.6, 0.5]}}, "backward": {"rev-vdW-DF2_zero_point_change_to_the_top_eV": -0.06, "rev-vdW-DF2_prefactor_over_the_top_at_300_°C_per_s": "9.9e+12", "log10_rate_constant_per_s": {"rev-vdW-DF2": [-2.0, 0.7, 2.5], "r²SCAN+rVV10": [-3.2, -0.3, 1.7], "optB88-vdW": [-2.3, 0.4, 2.3], "RPBE": [-1.8, 0.8, 2.6], "range": [1.4, 1.1, 0.9], "range_without_RPBE": [1.2, 1.0, 0.8]}}}, "in_rev-vdW-DF2": {"apart": {"CH2NH2*": "C to 1 Al; N to 1 Al", "CH2NH*": "C to 1 Al; N to 2 Al", "H*": "H to 1 Al"}, "along_the_path": {"before": {"eV_against_the_top_on_the_structures_mesh": -0.95, "parting_N4–H5_Å": 1.03, "bonded": "C to 1 Al; N to 1 Al"}, "top": {"eV_against_the_top_on_the_structures_mesh": 0.0, "parting_N4–H5_Å": 1.53, "bonded": "C to 1 Al; N to 1 Al; H to 1 Al"}, "after": {"eV_against_the_top_on_the_structures_mesh": -1.33, "parting_N4–H5_Å": 2.72, "bonded": "C to 1 Al; N to 2 Al; H to 1 Al"}}, "at_the_top": {"bonds_to_the_slab_Å": {"C1–Al(s)": [2.04], "N4–Al(s)": [1.88], "H5–Al(s)": [1.77]}, "own_bonds_Å": {"C1–H2": 1.1, "C1–H3": 1.1, "C1–N4": 1.48, "N4–H6": 1.03}, "bader_charge_e": -1.63, "bader_charges_e": {"C1": -0.32, "H2": -0.01, "H3": -0.01, "N4": -1.29, "H5": -0.35, "H6": 0.35}, "work_function_eV": {"clean": 4.06, "with_it": 3.92}, "largest_move_of_a_slab_atom_Å": 0.74, "wavenumbers_cm-1": "1041i 144 232 327 443 470 588 609 890 955 1038 1059 1143 1244 1401 2895 2942 3343", "structure_Å": "C1 0.00 0.00 2.11; H2 0.56 -0.61 2.84; H3 -0.99 0.22 2.56; N4 0.74 1.25 1.83; H5 2.06 0.60 1.43; H6 1.01 1.77 2.68; Al(s) -0.34 -1.02 0.38; Al(s) 0.28 2.18 0.26; Al(s) 3.04 -0.45 0.39"}}, "run_times": ["a search for a fragment's poses with the learned potential PET-MAD (94 atoms): 136 s on 16 vCPUs (AMD EPYC).", "a search for a step's saddles with the learned potential PET-MAD (94 atoms): 1,190 s on 16 vCPUs (AMD EPYC).", "rev-vdW-DF2 search for a saddle and its ends in our DFT code, with the learned potential PET-MAD choosing the steps (94 atoms): 1,260 s on 16 vCPUs (AMD EPYC).", "rev-vdW-DF2 relaxation of a slab in our DFT code (88 atoms): 45 s on 16 vCPUs (AMD EPYC).", "rev-vdW-DF2 single point on a slab in our DFT code, with a search for lower electronic states, 3 runs (88 to 94 atoms): 23 to 308 s each on 16 vCPUs (AMD EPYC).", "r²SCAN+rVV10 single point on a slab in our DFT code, with a search for lower electronic states, 2 runs (88 to 94 atoms): 96 to 153 s each on 16 vCPUs (AMD EPYC).", "optB88-vdW single point on a slab in our DFT code, with a search for lower electronic states, 2 runs (88 to 94 atoms): 29 to 54 s each on 16 vCPUs (AMD EPYC).", "RPBE single point on a slab in our DFT code, with a search for lower electronic states, 2 runs (88 to 94 atoms): 28 to 35 s each on 16 vCPUs (AMD EPYC).", "searches for saddles and their ends with a learned potential, and not DFT (94 atoms): 7 s on one shared H100.", "rev-vdW-DF2 force constants of an adsorbate by finite differences in our DFT code (94 atoms): 1,190 s on 16 vCPUs (AMD EPYC)."]}